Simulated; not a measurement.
{"material": "amorphous Ti₅₉Zr₂₄Co₁₇", "nominal_atomic_percent": {"Co": 17.0, "Ti": 59.0, "Zr": 24.0}, "how_its_cells_were_made": "The learned potential PET-OMat-S 1.0 cooled 6 melts of about 100 atoms (starting temperature 1500 to 1800 K) at 12 to 14 K/ps, with its pressure corrected to DFT's, to 45% of their starting temperature, and then to 300 K in a few ps. VASP, in r²SCAN at one k-point, with collinear spin from a ferromagnetic start, then relaxed each glass's atoms and volume at 0 K. So fast a quench leaves more disorder than a real glass has, and the composition may really crystallise or unmix.", "cell": "Number 5 of 6. One cell's values scatter about the glass's.", "atoms_in_the_cell": {"Co": 16, "Ti": 57, "Zr": 23}, "structure": {"method": "A learned potential's quench, relaxed in r²SCAN by VASP.", "cubic_cell_side_angstrom": 11.884, "positions_angstrom": {"Co": [[2.91, 1.67, 7.21], [2.21, 1.73, 10.91], [1.04, 7.3, 9.68], [9.98, 9.41, 5.55], [6.2, 9.09, 0.25], [11.31, 1.93, 11.3], [8.44, 1.6, 1.87], [11.85, 9.54, 9.43], [6.13, 3.64, 4.88], [3.31, 6.0, 1.08], [3.08, 9.79, 4.03], [3.04, 2.99, 2.92], [0.17, 7.39, 2.61], [7.58, 3.61, 10.43], [11.37, 3.0, 5.72], [8.77, 3.83, 5.3]], "Ti": [[10.71, 6.63, 10.14], [5.57, 6.42, 7.85], [6.42, 2.8, 0.52], [10.6, 3.01, 1.39], [4.09, 1.42, 1.42], [1.77, 3.71, 6.35], [10.56, 6.27, 1.13], [8.01, 5.82, 9.56], [8.4, 11.5, 3.36], [4.8, 3.7, 6.86], [7.96, 4.09, 3.06], [1.67, 8.72, 7.57], [7.5, 4.03, 7.4], [0.88, 2.49, 3.83], [2.9, 6.03, 7.24], [2.44, 11.61, 0.22], [3.19, 10.86, 6.31], [10.58, 11.68, 5.08], [9.99, 0.28, 9.23], [5.99, 9.83, 7.35], [9.83, 3.49, 9.68], [8.68, 4.66, 0.3], [3.88, 8.93, 8.59], [9.61, 9.29, 9.5], [7.63, 9.05, 4.94], [7.95, 6.89, 2.3], [8.42, 7.88, 11.59], [9.78, 2.09, 3.96], [0.71, 5.25, 8.44], [7.02, 9.53, 2.3], [8.96, 10.63, 0.59], [7.57, 1.67, 8.97], [6.21, 1.7, 3.02], [6.08, 8.1, 9.94], [3.99, 8.13, 0.3], [2.3, 0.05, 3.41], [11.74, 11.48, 11.09], [11.59, 10.74, 7.46], [5.57, 4.14, 9.53], [1.61, 4.8, 2.22], [1.01, 0.92, 6.14], [4.14, 10.25, 1.96], [1.95, 9.32, 10.72], [11.08, 8.76, 11.8], [4.79, 1.57, 10.52], [11.1, 7.91, 7.36], [2.5, 7.52, 3.05], [1.24, 6.97, 0.32], [3.65, 3.77, 11.8], [9.72, 1.94, 7.01], [2.82, 3.31, 9.04], [8.91, 1.39, 11.54], [3.89, 1.87, 4.94], [4.56, 10.67, 10.63], [1.34, 2.06, 1.14], [5.18, 7.64, 2.79], [6.39, 11.8, 0.79]], "Zr": [[7.34, 10.84, 10.05], [7.19, 1.55, 5.57], [4.23, 8.18, 5.62], [5.09, 0.7, 7.83], [5.49, 11.02, 4.5], [2.15, 11.73, 8.99], [10.1, 9.15, 2.82], [3.34, 6.21, 10.07], [10.83, 4.72, 3.55], [1.14, 9.69, 1.76], [11.13, 0.2, 2.11], [10.17, 5.04, 7.03], [6.1, 5.97, 11.86], [0.77, 6.3, 5.24], [5.14, 4.56, 2.43], [0.64, 9.5, 4.89], [3.57, 5.11, 4.62], [0.66, 4.32, 11.21], [0.24, 2.25, 8.72], [6.74, 6.01, 5.13], [8.1, 7.79, 7.5], [9.64, 7.0, 4.79], [8.46, 11.04, 7.07]]}}, "density": {"method": "The volume that VASP's r²SCAN gave after the learned potential's quench.", "known_error": "Against 31 measured amorphous metals it was 3% high on average, and its root-mean-square error in a change was 9%.", "g_per_cm3": 5.71}}